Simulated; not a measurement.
{"formula": "Zr6ZnIn5", "space_group": "Cmmm", "property": "plasma frequency and Fermi velocity", "method": {"name": "r²SCAN", "program": "The DFT code and BoltzTraP2 26.3.1", "known_error": "In our tests on 28 metals, its plasma frequencies missed the measured ones by 13% in the median and were mostly too high, most of all in the magnets Fe and FeSn, at 1.7 and 2.6 times the measured."}, "notes": ["BoltzTraP2 interpolated the bands from 2418 irreducible k-points. The sums over the Fermi surface are at 300 K, without spin–orbit coupling. The plasma frequency is Drude's, unscreened. All electrons are taken to have one mean free path λ, which isn't calculated. Correlations that make electrons heavier are left out."], "structure": {"cell": {"a": 4.41, "b": 13.254, "c": 8.771}, "sites": [["Zr", "4k", 0, 0, 0.242], ["Zr", "8n", 0, 0.3347, 0.2441], ["Zn", "2b", 0.5, 0, 0], ["In", "2c", 0.5, 0, 0.5], ["In", "4i", 0, 0.163, 0], ["In", "4j", 0, 0.1666, 0.5]], "relaxed_in": "r²SCAN", "starting_structure": "a calculated one from the Alexandria database"}, "values": {"plasma_frequency_eV": 4.4, "rms_fermi_velocity_1e5_m_per_s": 4.93, "resistivity_times_mean_free_path_1e-16_ohm_m2": 13.2, "lowest_plasma_frequency_eV": 3.24, "highest_plasma_frequency_eV": 4.91, "resistivity_times_mean_free_path_along_best_axis_1e-16_ohm_m2": 11.0, "resistivity_times_mean_free_path_along_worst_axis_1e-16_ohm_m2": 21.4}, "ground_state": {"method": "r²SCAN", "program": "dft", "energy_above_hull_meV_per_atom": 18, "magnetic_order": "none"}, "notes_on_the_results": {"notes": ["The plasma frequency is 4.91 eV along a, 4.85 along b and 3.24 along c, with a root mean square of 4.40. On their own k-mesh, these sums have 0.65 states per eV and atom at the Fermi level.", "The resistivity times λ is 11.0 × 10⁻¹⁶ Ω m² along a, 11.2 along b and 21.4 along c, with a harmonic mean of 13.2."]}, "run_times": {"this_property": ["r²SCAN single point with band energies, 10 runs (12 atoms, 162 k-points): from 11 s (bands at 66 k-points) to 46 s (bands at 1,209 k-points) on 16 vCPUs (AMD EPYC), summing to 4.5 min.", "BoltzTraP2, band interpolation and Boltzmann transport, 5 runs (12 atoms): from 4 s (9 bands, 66 irreducible k-points) to 47 s (10 bands, 2,418 irreducible k-points) on 4 vCPUs, summing to 71 s.", "Together these used 76 vCPU-minutes."]}}